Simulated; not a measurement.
{"formula": "Pb3GeBr6Cl2", "space_group": "C2/m", "property": "Bader charges", "method": {"name": "r²SCAN+rVV10, with Bader's analysis of the density", "program": "our DFT code", "known_error": "In our tests on over 100 crystals, our DFT code's and VASP's mean charges of an element differed by 0.01 e in the median, and by about 0.3 e at most, in perchlorates, where our DFT code's match a calculation with all the electrons."}, "notes": ["A Bader charge is not an oxidation state: in a salt it's usually smaller, and in an alloy it also counts how the atoms share the space.", "Our own script averages the atoms' charges, and gives any maximum of the density on a bond between two like atoms of a non-metal or metalloid to those atoms.", "The values leave out spin–orbit coupling.", "The remaining notes are on the crystal's structure and ground state.", "Without spin–orbit coupling, the gap in r²SCAN+rVV10 of a halide of Tl or Pb is typically about 10% too narrow.", "With spin–orbit coupling a gap in r²SCAN+rVV10 is usually too narrow, so it needn't be nearer the real one than the gap without."], "values": {"mean_charges_e": {"Pb": 1.26, "Ge": 1.02, "Br": -0.57, "Cl": -0.68}, "mean_basin_volumes_Å3": {"Pb": 25.0, "Ge": 17.8, "Br": 38.6, "Cl": 34.7}}, "structure": {"cell": {"a": 14.52, "b": 8.512, "c": 6.453, "beta": 92.6}, "sites": [["Pb", "2a", 0, 0, 0], ["Pb", "4f", 0.25, 0.25, 0.5], ["Ge", "2d", 0, 0.5, 0.5], ["Br", "4i", 0.3481, 0, 0.7582], ["Br", "8j", 0.0809, 0.2638, 0.7528], ["Cl", "4i", 0.1714, 0, 0.2441]], "relaxed_in": "r²SCAN+rVV10", "starting_structure": "a calculated one from the Alexandria database"}, "ground_state": {"method": "r²SCAN+rVV10", "program": "our DFT code", "energy_above_hull_meV_per_atom": 68, "magnetic_order": "none"}, "run_times": {"this_property": ["Our DFT code, r²SCAN+rVV10 single point with Bader charges (12 atoms, 96 k-points): 16 s on 16 vCPUs (Intel Xeon)."]}}